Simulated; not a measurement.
{"formula": "MgAlO(PO4)", "space_group": "P2_1/c", "property": "spin–orbit splittings at the band edges", "method": {"name": "r²SCAN with spin–orbit coupling", "program": "dft", "known_error": "In our tests on 11 semiconductors with no atom heavier than tellurium, r²SCAN's split-off energies were typically 5% under the measured ones (in Carrier and Wei, arXiv:cond-mat/0403409), while its gaps are usually too narrow, and its spin splittings have had only one test against measurement (Sakano et al., arXiv:1205.3005)."}, "notes": ["The bands, and so the gap, were made self-consistent with spin–orbit coupling, with no atom moved.", "The crystal has an inversion, which with time reversal keeps every level twofold, so no band's spins are split.", "Coordinates of k are in the reciprocal axes of the conventional cell.", "The remaining notes are on the crystal's structure and ground state.", "The gap in r²SCAN is typically 20 to 30% too narrow, by our tests."], "structure": {"cell": {"a": 7.111, "b": 10.342, "c": 5.454, "beta": 98.51}, "sites": [["Mg", "4e", 0.0154, 0.1421, 0.1162], ["Al", "4e", 0.36, 0.1747, 0.5573], ["P", "4e", 0.2188, 0.5983, 0.9327], ["O", "4e", 0.0857, 0.6846, 0.0599], ["O", "4e", 0.1107, 0.5457, 0.688], ["O", "4e", 0.2688, 0.2191, 0.2554], ["O", "4e", 0.2853, 0.015, 0.6069], ["O", "4e", 0.3914, 0.6768, 0.8819]], "relaxed_in": "r²SCAN", "starting_structure": "a calculated one from the Materials Project"}, "values": {"r²SCAN_gap_without_the_coupling_eV": 5.88, "r²SCAN_gap_with_the_coupling_eV": 5.88, "valence_top_at": "zone-boundary point k = (0.5, 0, 0)", "conduction_bottom_at": "Γ", "valence_spin_splitting_meV": 0, "valence_spin_splitting_coefficient_α_eV_Å": 0, "conduction_spin_splitting_meV": 0, "conduction_spin_splitting_coefficient_α_eV_Å": 0}, "ground_state": {"method": "r²SCAN", "program": "dft", "energy_above_hull_meV_per_atom": 0, "magnetic_order": "none"}, "notes_on_the_results": {"notes": ["Without the coupling, neither edge is a threefold level that lies clear of the other bands, so no split-off energy is given."]}, "run_times": {"this_property": ["r²SCAN+SOC single point with band energies (32 atoms, 36 k-points, with a search for the band edges over many further k-points): 33 s on 16 vCPUs (AMD EPYC)."]}}